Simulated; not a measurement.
{"formula": "YCu3S3", "space_group": "P-31m", "property": "relaxed structure and formation energy", "method": {"name": "r²SCAN", "program": "dft", "known_error": "On compounds other than oxides and halides in our tests, it missed measured formation enthalpies by 0.06 eV per atom and volumes by 1.6% on average. Its competing phases and elements may have used any of our builds. Put on one zero, their energies agreed within 0.13 meV per atom in nine of ten, but about one magnetic run in fifty ended in another state."}, "notes": ["A learned potential took the relaxation's first steps, and DFT finished it. No distortion of lower symmetry was looked for, except any that an order of spins or orbitals brings, so the crystal may be unstable against one.", "The hull is built from a list of measured and predicted phases of these elements, in the same method. Most of those were relaxed by a learned potential and then loosely by DFT, which in a few left the potential's cell as it was.", "In our tests the cohesive energies of 22 transition metals missed by 0.4 eV per atom on average, and a compound carries its elements' errors in proportion.", "The formation energy is relative to hcp Y (ferromagnetic in r²SCAN, unlike the real metal; the moments lower that metal by about 40 meV per Y atom), fcc Cu and orthorhombic S₈.", "r²SCAN puts Cu's and Ag's filled d levels too high, so such a compound's gap is typically 0.6 to 1.1 eV too narrow, and can close."], "values": {"formation_energy_eV_per_atom": -1.013, "energy_above_hull_meV_per_atom": 0, "cohesive_energy_eV_per_atom": 4.54, "band_gap_eV": 1.54, "gap_is_direct": false, "least_direct_gap_eV": 1.74, "density_g_per_cm3": 5.12, "volume_Å3_per_atom": 17.42, "magnetic_order": "none", "dimensions_of_bonding": 3, "is_polar": false, "nearest_neighbours_Å": {"Cu–S": 2.31, "Y–S": 2.75}, "neighbours": {"Y": "6 S at 2.75 Å and 6 Cu at 3.22 Å [YS₆ octahedron]", "Cu": "4 S (1 at 2.31, 2 at 2.35 and 1 at 2.40 Å), 3 Cu (1 at 2.69 and 2 at 2.80 Å) and 2 Y at 3.22 Å [CuS₄ tetrahedron]", "S": "4 Cu (1 at 2.31, 2 at 2.35 and 1 at 2.40 Å) and 2 Y at 2.75 Å"}, "shortest_distances_of_other_pairs_Å": {"Y–Y": 3.84}, "lowest_mixture_of_other_formulas": [{"formula": "YCuS2", "space_group": "Pnma", "share_of_atoms": 0.571, "formation_energy_eV_per_atom": -1.603, "structure_is_from": "the Materials Project"}, {"formula": "Cu3S2", "space_group": "P-42_1m", "share_of_atoms": 0.357, "formation_energy_eV_per_atom": -0.267, "structure_is_by_analogy": true}, {"formula": "Cu", "share_of_atoms": 0.071}], "energy_above_that_mixture_meV_per_atom": -1}, "measured": ["Measured on Cu3YS3 (trigonal, P-3): band gap 1.78 eV (conductivity).", "Measured on Cu3YS3 (trigonal, P-3): density 4.9 g/cm³ (X-ray)."], "structure": {"cell": {"a": 6.649, "c": 6.37}, "sites": [["Y", "2c", "1/3", "2/3", 0], ["Cu", "6k", 0.3399, 0, 0.3704], ["S", "6k", 0.3308, 0, 0.7475]], "relaxed_in": "r²SCAN", "before_relaxation": {"source": "a guess, made by putting other elements into another crystal's structure, and relaxing or resizing it with learned potentials", "space_group": "P-31m", "cell": {"a": 6.675, "c": 6.347}, "sites": [["Y", "2c", "1/3", "2/3", 0], ["Cu", "6k", 0.336, 0, 0.3709], ["S", "6k", 0.3336, 0, 0.7484]]}}, "notes_on_the_results": {"notes": ["Through its 6 S, Y shares edges with 3 Y and 6 Cu, and corners with 12 Cu. Through its 4 S, Cu shares edges with 2 Y and 3 Cu, and corners with 4 Y and 6 Cu (Cu–S–Cu 109 to 113°).", "Another structure of this formula, one from the Materials Project in space group R-3, lies 2 meV per atom below the crystal, which counts as a tie, and has nearly the same volume.", "The relaxed crystal is itself among the listed phases, one built by analogy with a form of ErCu₃S₃.", "No moments survive from a start with parallel spins.", "The band gap is indirect, from Γ to L. The least direct gap lies at Γ."]}, "run_times": {"relaxation_and_ground_state": ["The learned potential PET-MAD, first guess at the structure, which DFT may not use (14 atoms): 11 s on 4 vCPUs (AMD EPYC).", "r²SCAN single point, 2 runs (14 atoms): 15 s (4×4×4 k-mesh, spin-polarised) and 20 s (192 k-points) on 4 vCPUs (AMD EPYC).", "r²SCAN relaxation (14 atoms, 4×4×4 k-mesh, 7 steps): 20 s on 4 vCPUs (AMD EPYC).", "r²SCAN single point with band energies (14 atoms, 4×4×4 k-mesh, bands at 62 k-points): 9 s on 16 vCPUs (AMD EPYC).", "r²SCAN single point with band energies (14 atoms, 4×4×4 k-mesh, bands at 21 k-points): 15 s on 4 vCPUs (AMD EPYC).", "Together these used 7.8 vCPU-minutes."]}}